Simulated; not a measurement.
{"formula": "BaIn6Ga2", "space_group": "P4/mmm", "property": "Bader charges", "method": {"name": "r²SCAN, with Bader's analysis of the density", "program": "our DFT code", "known_error": "In our tests on over 100 crystals, our DFT code's and VASP's mean charges of an element differed by 0.01 e in the median, and by about 0.3 e at most, in perchlorates, where our DFT code's match a calculation with all the electrons."}, "notes": ["Sites are numbered by element in the order of the structure's list, and are given only where an element's atoms differ by 0.05 e or more.", "A Bader charge is not an oxidation state: in a salt it's usually smaller, and in an alloy it also counts how the atoms share the space.", "Our own script averages the atoms' charges, and gives any maximum of the density on a bond between two like atoms of a non-metal or metalloid to those atoms.", "Electrons between the atoms, as in an electride, count as an atom's unless the density has a maximum there."], "structure": {"cell": {"a": 4.674, "c": 10.845}, "sites": [["Ba", "1a", 0, 0, 0], ["In", "1b", 0, 0, 0.5], ["In", "1d", 0.5, 0.5, 0.5], ["In", "4i", 0, 0.5, 0.277], ["Ga", "2h", 0.5, 0.5, 0.1182]], "relaxed_in": "r²SCAN", "starting_structure": "a calculated one from the Alexandria database"}, "values": {"mean_charges_e": {"Ba": 1.2, "In": -0.04, "Ga": -0.5}, "charges_of_unlike_sites_e": {"In1": 0.04, "In2": 0.04, "In3": -0.07}, "mean_basin_volumes_Å3": {"Ba": 28.2, "In": 26.6, "Ga": 24.6}}, "ground_state": {"method": "r²SCAN", "program": "our DFT code", "energy_above_hull_meV_per_atom": 80, "magnetic_order": "none"}, "run_times": {"this_property": ["Our DFT code, r²SCAN single point with Bader charges (9 atoms, 384 k-points): 24 s on 4 vCPUs (AMD EPYC)."]}}